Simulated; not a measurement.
{"formula": "CsRbNaBP2", "space_group": "C2/m", "property": "relaxed structure and formation energy", "method": {"name": "r²SCAN+rVV10", "program": "dft"}, "notes": ["A learned potential took the relaxation's first steps, and DFT finished it. No distortion of lower symmetry was looked for, except any that an order of spins or orbitals brings, so the crystal may be unstable against one.", "The hull is built from a list of measured and predicted phases of these elements, in the same method. Most of those were relaxed by a learned potential and then loosely by DFT, which in a few left the potential's cell as it was.", "A label such as B1 counts that element's sites, in the structure's order.", "Our list of phases has no other structure of this formula, so none was compared.", "The gap in r²SCAN+rVV10 is typically 20 to 30% too narrow, by our tests."], "structure": {"cell": {"a": 12.699, "b": 5.161, "c": 12.533, "beta": 118.58}, "sites": [["Cs", "4i", 0.3102, 0, 0.4065], ["Rb", "4i", 0.4983, 0, 0.8286], ["Na", "4i", 0.2162, 0, 0.8748], ["B", "2a", 0, 0, 0], ["B", "2c", 0, 0, 0.5], ["P", "4i", -0.0011, 0, 0.3582], ["P", "4i", 0.1591, 0, 0.0765]], "relaxed_in": "r²SCAN+rVV10", "before_relaxation": {"source": "a calculated one from the Open Quantum Materials Database", "space_group": "C2/m", "cell": {"a": 13.09, "b": 5.191, "c": 12.703, "beta": 119.51}, "sites": [["Cs", "4i", 0.3129, 0, 0.4018], ["Rb", "4i", 0.4919, 0, 0.8266], ["Na", "4i", 0.2108, 0, 0.8732], ["B", "2a", 0, 0, 0], ["B", "2c", 0, 0, 0.5], ["P", "4i", 0.0068, 0, 0.3635], ["P", "4i", 0.1563, 0, 0.072]]}}, "values": {"formation_energy_eV_per_atom": -0.539, "energy_above_hull_meV_per_atom": 6, "cohesive_energy_eV_per_atom": 3.23, "band_gap_eV": 2.04, "gap_is_direct": false, "least_direct_gap_eV": 2.22, "density_g_per_cm3": 2.89, "volume_Å3_per_atom": 30.05, "magnetic_order": "none", "dimensions_of_bonding": 3, "is_polar": false, "nearest_neighbours_Å": {"B–P": 1.77, "Na–P": 2.89, "Cs–B": 3.34, "Rb–B": 3.35}, "neighbours": {"Cs": "2 B at 3.34 Å, 6 P at 3.63 to 3.79 Å, 3 Cs at 4.23 Å and 2 Na at 4.25 Å", "Rb": "2 B at 3.35 Å, 7 P at 3.50 to 3.92 Å and 4 Na (2 at 3.62, 1 at 3.75 and 1 at 3.89 Å)", "Na": "4 P (1 at 2.89 and 3 at 2.94 Å), 4 Rb (2 at 3.62, 1 at 3.75 and 1 at 3.89 Å), 2 Na at 3.83 Å and 2 Cs at 4.25 Å", "B1": "2 P at 1.77 Å (180° apart) and 4 Rb at 3.35 Å", "B2": "2 P at 1.77 Å (180° apart) and 4 Cs at 3.34 Å", "P1": "1 B at 1.77 Å, 1 Na at 2.89 Å, 2 Rb at 3.50 Å and 5 Cs (1 at 3.70, 2 at 3.76 and 2 at 3.79 Å)", "P2": "1 B at 1.77 Å, 3 Na at 2.94 Å, 1 Cs at 3.63 Å and 5 Rb (2 at 3.79, 2 at 3.80 and 1 at 3.92 Å)"}, "lowest_mixture_of_other_formulas": [{"formula": "Cs2NaBP2", "space_group": "C2/m", "share_of_atoms": 0.5, "formation_energy_eV_per_atom": -0.561, "structure_is_from": "OQMD"}, {"formula": "Rb2NaBP2", "space_group": "C2/m", "share_of_atoms": 0.5, "formation_energy_eV_per_atom": -0.528, "structure_is_from": "OQMD"}], "energy_above_that_mixture_meV_per_atom": 6}, "notes_on_the_results": {"notes": ["Through its 4 P, Na shares edges with 2 Na, and corners with 2 Na (Na–P–Na 123°). That count leaves out Cs, Rb and B.", "The formation energy is relative to bcc Cs, bcc Rb, bcc Na, α-rhombohedral B and black P (measured enthalpies usually start from red P or else from white P, which lies higher).", "No moments survive from a start with parallel spins.", "The band gap is indirect, from the zone-boundary point k = (1, 0, 0) to the zone-boundary point k = (0.5, 0.5, 0). The least direct gap lies at a point near k = (0.29, 0, −0.37). Here k is in the reciprocal axes of the conventional cell."], "on_the_method": {"known_error": "On compounds with a large volume per atom in our tests, it missed measured formation enthalpies by 0.06 eV per atom and volumes by 1.7% on average. Its competing phases and elements may have used any of our builds. Put on one zero, their energies agreed within 0.13 meV per atom in nine of ten, but about one magnetic run in fifty ended in another state."}}, "run_times": {"relaxation_and_ground_state": ["The learned potential PET-MAD, first guess at the structure, which DFT may not use (12 atoms): 20 s on 4 vCPUs (AMD EPYC).", "r²SCAN+rVV10 single point (12 atoms, 30 k-points, spin-polarised): 29 s on 4 vCPUs (Intel Xeon).", "r²SCAN+rVV10 single point (12 atoms, 120 k-points): 15 s on 16 vCPUs (Intel Xeon).", "r²SCAN+rVV10 relaxation (12 atoms, 30 k-points, 5 steps): 12 s on 16 vCPUs (Intel Xeon).", "r²SCAN+rVV10 single point with band energies (12 atoms, 30 k-points, bands at 78 k-points): 9 s on 16 vCPUs (Intel Xeon).", "r²SCAN+rVV10 single point with band energies (12 atoms, 30 k-points, bands at 23 k-points): 20 s on 4 vCPUs (Intel Xeon).", "Together these used 14 vCPU-minutes."]}}